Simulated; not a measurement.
{"formula": "Zn(NO3)2", "space_group": "R3", "property": "spin–orbit splittings at the band edges", "method": {"name": "r²SCAN with spin–orbit coupling", "program": "dft", "known_error": "In our tests on 11 semiconductors with no atom heavier than tellurium, r²SCAN's split-off energies were typically 5% under the measured ones (in Carrier and Wei, arXiv:cond-mat/0403409), while its gaps are usually too narrow, and its spin splittings have had only one test against measurement (Sakano et al., arXiv:1205.3005)."}, "notes": ["The bands, and so the gap, were made self-consistent with spin–orbit coupling, with no atom moved.", "Coordinates of k are in the reciprocal axes of the conventional cell.", "The remaining notes are on the crystal's structure and ground state.", "The gap of an oxide of Zn, Cd, In or tetravalent Sn in r²SCAN+rVV10 is often half the real one."], "caution": "The crystal's structure or ground state is in some doubt; see the notes after the results.", "values": {"r²SCAN_gap_without_the_coupling_eV": 2.09, "r²SCAN_gap_with_the_coupling_eV": 2.09, "valence_top_at": "near k = (0.68, −0.34, 0.08)", "conduction_bottom_at": "Γ", "valence_spin_splitting_meV": 8, "conduction_spin_splitting_meV": 0, "conduction_spin_splitting_coefficient_α_eV_Å": "under 0.05"}, "structure": {"cell": {"a": 4.59, "c": 15.607}, "sites": [["Zn", "3a", 0, 0, 0], ["N", "3a", 0, 0, 0.251], ["N", "3a", 0, 0, 0.4169], ["O", "9b", 0.0621, 0.6703, 0.9181], ["O", "9b", 0.0622, 0.3916, 0.083]], "relaxed_in": "r²SCAN+rVV10", "starting_structure": "a calculated one from the Alexandria database"}, "ground_state": {"method": "r²SCAN+rVV10", "program": "dft", "energy_above_hull_meV_per_atom": 67, "magnetic_order": "none"}, "notes_on_the_results": {"notes": ["Without the coupling, neither edge is a threefold level that lies clear of the other bands, so no split-off energy is given.", "Spins at the valence edge: the band's two branches lie 7.7 meV apart. The edge is a valley away from the k-points at which time reversal makes them meet, so it has no linear coefficient.", "Spins at the conduction edge: the band's two branches lie within 1 meV of each other. Near Γ they have no splitting that is linear in k, or one with a coefficient under 0.05 eV Å.", "The remaining notes are on the crystal's structure and ground state.", "The crystal lies 67 meV per atom above another structure of this formula, one built by analogy with a form of CoN₂O₆, in space group R-3."]}, "run_times": {"this_property": ["r²SCAN single point, 2 runs (9 atoms): 5 s (100 k-points) and 7 s (448 k-points) on 4 vCPUs (Intel Xeon).", "r²SCAN single point with band energies, 2 runs (9 atoms, 100 k-points): 7 s (bands at 48 k-points) and 11 s (bands at 139 k-points) on 4 vCPUs (Intel Xeon).", "r²SCAN+SOC single point with band energies (9 atoms, 100 k-points, with a search for the band edges over many further k-points): 7 s on 16 vCPUs (AMD EPYC).", "Together these used 3.9 vCPU-minutes."]}}